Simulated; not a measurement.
{"formula": "Mg6NiIn2", "space_group": "P-62m", "property": "electric field gradients and quadrupole couplings", "method": {"name": "r²SCAN", "program": "our DFT code", "known_error": "In our tests on 74 crystals, 83 quadrupole couplings of various elements lay typically 10% from the measured ones, and within 25% four times in five, though small ones can be far off."}, "notes": ["The gradients are for atoms at rest. Vzz is the tensor's principal value of largest size. A coupling is the size of eQVzz/h, for the isotope's tabulated quadrupole moment Q (Stone, IAEA, INDC(NDS)-0833, 2021). A site's number counts its element's sites in the structure's order.", "Spin–orbit coupling is left out, which can move the gradients at and beside In. In our tests it moved some heavy elements' by next to nothing, and Bi's in Bi₂Se₃ by over half.", "The gradient at Ni is less sure than the known error says. In our repeats of gradients over 0.3 × 10²¹ V/m² that passed our other checks, our DFT code's and VASP's sizes differed by over a quarter at 17 of 48 sites of Ni and 12 of 44 of Ir, against 4% of all others."], "caution": "Some of these results are doubtful; see the notes after them.", "structure": {"cell": {"a": 8.002, "c": 3.343}, "sites": [["Mg", "3f", 0.3631, 0, 0], ["Mg", "3g", 0.7521, 0, 0.5], ["Ni", "1a", 0, 0, 0], ["In", "2d", "1/3", "2/3", 0.5]], "relaxed_in": "r²SCAN", "starting_structure": "a calculated one from the Alexandria database"}, "values": {"sites": {"Mg1": {"Vzz_1e21_V_per_m2": -0.4, "asymmetry": 0.82, "isotope": "25Mg", "quadrupole_coupling_size_MHz": 1.91, "highest_NQR_line_MHz": 0.52}, "Mg2": {"Vzz_1e21_V_per_m2": 0.53, "asymmetry": 0.2, "isotope": "25Mg", "quadrupole_coupling_size_MHz": 2.57, "highest_NQR_line_MHz": 0.765}, "Ni": {"Vzz_1e21_V_per_m2": 1.04, "asymmetry": 0.0, "isotope": "61Ni", "quadrupole_coupling_size_MHz": 4.06, "highest_NQR_line_MHz": 2.03}, "In": {"Vzz_1e21_V_per_m2": 11.4, "asymmetry": 0.0, "Vzz_axis": "along c (towards a neighbouring In)", "isotope": "115In", "quadrupole_coupling_size_MHz": 214, "highest_NQR_line_MHz": 35.6}}}, "ground_state": {"method": "r²SCAN", "program": "our DFT code", "energy_above_hull_meV_per_atom": 6, "magnetic_order": "none"}, "notes_on_the_results": {"notes": ["By Löwdin's projections, In's p orbital along the axis of Vzz holds 0.86 electrons, and the two across it 1.25 each on average. These counts move charge from anions to cations, so they compare only between sites with like neighbours, and to about 0.03 electron. In our tests such counts followed large changes of a gradient, but not always those of about 10%.", "At Mg1, Mg2 and Ni, a coarser mesh of k-points may change the gradient by up to a quarter, or by 0.04 × 10²¹ V/m² where it is small.", "Where the asymmetry is near 1, Vzz's sign and axis say little."]}, "run_times": {"this_property": ["Our DFT code, r²SCAN single point with electric field gradients (9 atoms, 2,400 k-points): 21 s on 16 vCPUs (AMD EPYC).", "Our DFT code, r²SCAN single point with electric field gradients (9 atoms, 1,216 k-points): 45 s on 4 vCPUs (AMD EPYC).", "Our DFT code, r²SCAN single point (9 atoms, 540 k-points): 36 s on 4 vCPUs (AMD EPYC).", "Together these used 11 vCPU-minutes."]}}